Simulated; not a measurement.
{"formula": "AmZnPO", "space_group": "R-3m", "property": "optical response and colour of a metal", "method": {"name": "r²SCAN", "program": "dft", "known_error": "In our tests on 21 metals, its reflectance near 633 nm missed the measured one by 4 percentage points in the median, but by 19 to 28 in copper, TiN and AuAl₂, and in an earlier test by 38 in VN."}, "notes": ["The spectrum is that of independent particles, without local fields or spin–orbit coupling. The free electrons' damping isn't calculated, but taken as 0.1 eV. The transitions between bands are smeared by 0.1 eV, and their lifetimes, which would smooth peaks and dips, are left out.", "A reflectance is a flat surface's at normal incidence, and the colour is that of its mirror reflection in daylight. They and ε are means over polarisations. The film is free-standing and has that mean ε, and the sunlight is AM1.5G. The sphere is far smaller than the wavelength, and a value for a range is a mean over photon energy.", "These are the figures of the magnetic order that is given, and can change much with that order. The plasma energy and colour can be far off if the moments are false. Correlation, which makes the electrons of a narrow f band heavier, is left out, so the real plasma energies are probably lower. r²SCAN misplaces the f levels of Am, so the transitions from or to them are unreliable.", "The lowest plasmon is taken as the first energy at which ε₁ rises through zero with an ε₂ under 2, or under 5 if that zero is sharp. The strongest peak of energy loss can lie far higher. Over 8 eV ε₁ often grazes zero, so the plasmon can be many eV wide, and another zero could have counted. Its energy hasn't been tested against measurement.", "The remaining notes are on the crystal's structure and ground state.", "Nearly all the compounds of Am from which the hull is built are copies of like elements' compounds, so a missing competing phase is likelier than usual.", "A partly filled 5f shell has several states in r²SCAN, and a calculation can end in one that is up to 0.1 eV per atom above the lowest, with another gap and another ranking of the magnetic orders. In our tests, r²SCAN's volumes for metals with moments on americium ran from 4 to 15% too large. In our tests against measurement, r²SCAN bound trivalent americium too weakly, by about 0.8 eV for each Am atom, and tetravalent by 0.4. So it can make americium divalent where it really isn't.", "The ground state's moments on americium are the spins alone, without the orbital moments that spin–orbit coupling brings. In trivalent americium, the usual kind, the orbital moment cancels the spin, so americium may really have no moment.", "DFT can miss strong correlation in the 5f bands of americium, so the real states at the Fermi level may be quite different.", "r²SCAN can give a metal moments that are too large, or that the real one lacks, and can choose the wrong order."], "caution": "The crystal's structure or ground state is in some doubt; see the notes after the results.", "structure": {"cell": {"a": 3.939, "c": 30.842}, "sites": [["Am", "6c", 0, 0, 0.1187], ["Zn", "6c", 0, 0, 0.3034], ["P", "6c", 0, 0, 0.3858], ["O", "6c", 0, 0, 0.1946]], "relaxed_in": "r²SCAN", "starting_structure": "a calculated one, made by putting other elements into a structure from the Materials Project or the Crystallography Open Database, with its cell estimated from like compounds, by learned potentials and a fit to DFT's volumes"}, "values": {"unscreened_plasma_energy_of_free_electrons_eV": 1.09, "least_unscreened_plasma_energy_over_polarisations_eV": 0.87, "polarisation_of_plasmon_and_onset": "across c", "lowest_plasmon_eV": 15.6, "interband_onset_eV": null, "reflectance_percent": {"450 nm": 29, "550 nm": 23, "633 nm": 24, "650 nm": 23}, "permittivity_at_633_nm": {"ε1": 7.9, "ε2": 2.1}, "interband_ε2": {"0.5 eV": 26, "0.75 eV": 15, "1 eV": 9.8, "1.25 eV": 4.4, "1.5 eV": 2.0, "2 eV": 2.4, "3 eV": 4.0, "5 eV": 11}, "colour_CIELAB": {"L*": 56, "a*": 3, "b*": -7, "C*": 7}, "sunlight_absorbed_by_an_opaque_piece_percent": 72, "daylight_through_a_10_nm_film_percent": 70, "width_of_hyperbolic_range_eV": 0.0, "absorption_of_a_small_sphere_in_water_um2_per_um3": {"400 to 700 nm": 4.4, "700 to 1350 nm": 8.5}, "mean_interband_ε2_from_800_to_2500_nm": 10}, "ground_state": {"method": "r²SCAN", "program": "dft", "energy_above_hull_meV_per_atom": 0, "magnetic_order": "ferromagnetic", "kind_of_order_is_decided_in_this_method": false}, "notes_on_the_results": {"notes": ["The free electrons' plasma energy is 1.09 eV (1.2 across c and 0.9 along c). The plasmon is given for light polarised across c, where the crystal conducts best. That polarisation's ε₁ first rises through zero at 0.21 eV, but with an ε₂ of 47 that is too damped to count as a plasmon. The lowest zero that is sharp, or has little loss, is the plasmon at 15.60 eV. By axis, the lowest plasmons are: none under 8 eV (a zero at 0.21 eV is too damped) across c and 1.29 eV along c.", "Up to 8 eV, the mean ε₂ of the transitions between bands has local peaks of 2.9 at 2.1 eV and 12 at 4.8 eV. For light polarised across c, the ε₂ of the transitions between bands is already over 1 at 0.3 eV, the lowest energy that is looked at, so no onset is given. A clear window, in which it stays under 1 just above the plasmon, is looked for only where the plasmon lies under 5 eV.", "Between 0.5 and 5 eV, a small sphere of it in water absorbs with its most prominent peak at 1.21 eV, where its cross-section for each volume is 22 μm² per μm³ and ε is −2.7 + 2.7i for the polarisation that absorbs most. By 5 eV that cross-section has risen further, to 37. The sphere's plasmon needs ε₁ near −3.5 and a small ε₂.", "From 0.85 eV to 1.28 eV, ε₁ is negative for one polarisation and positive for another, and that is the widest of several such stretches. But to count as hyperbolic it has to be larger in size than ε₂ in both, and no such range is 0.05 eV wide. Within that stretch it comes nearest at 1.12 eV, where ε is 3.2 + 6.9i across c and −6.0 + 5.8i along c.", "The remaining notes are on the crystal's structure and ground state.", "The magnetic order is undecided, since the lowest states are too close to rank with confidence.", "Spin–orbit coupling takes the ground state's density of states at the Fermi level from 0.38 to 0.54 per eV per atom. So large a change may come from a sharp peak, and is then unreliable."]}, "run_times": {"this_property": ["r²SCAN single point with independent-particle optics (8 atoms, 784 k-points, 66 empty bands, k·p interpolation between the k-points, spin-polarised): 12 min on 16 vCPUs (AMD EPYC)."]}}